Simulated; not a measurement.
{"formula": "Sr2Cu3AlGe4", "space_group": "P-4m2", "property": "electric field gradients and quadrupole couplings", "method": {"name": "r²SCAN", "program": "dft", "known_error": "In our tests on 74 crystals, 83 quadrupole couplings of various elements lay typically 10% from the measured ones, and within 25% four times in five, though small ones can be far off."}, "notes": ["The gradients are for atoms at rest. Vzz is the tensor's principal value of largest size. A coupling is the size of eQVzz/h, for the isotope's tabulated quadrupole moment Q (Stone, IAEA, INDC(NDS)-0833, 2021). A site's number counts its element's sites in the structure's order."], "caution": "Some of these results are doubtful; see the notes after them.", "structure": {"cell": {"a": 4.183, "c": 10.765}, "sites": [["Sr", "2g", 0, 0.5, 0.2561], ["Cu", "1a", 0, 0, 0], ["Cu", "2g", 0, 0.5, 0.6292], ["Al", "1b", 0.5, 0.5, 0], ["Ge", "1c", 0.5, 0.5, 0.5], ["Ge", "1d", 0, 0, 0.5], ["Ge", "2g", 0, 0.5, 0.8606]], "relaxed_in": "r²SCAN", "starting_structure": "a calculated one from the Alexandria database"}, "values": {"sites": {"Sr": {"Vzz_1e21_V_per_m2": 2.76, "asymmetry": 0.4, "isotope": "87Sr", "quadrupole_coupling_size_MHz": 20.3, "highest_NQR_line_MHz": 3.34}, "Cu1": {"Vzz_1e21_V_per_m2": -1.31, "asymmetry": 0.0, "Vzz_axis": "along c", "isotope": "63Cu", "quadrupole_coupling_size_MHz": 6.98, "highest_NQR_line_MHz": 3.49}, "Cu2": {"Vzz_1e21_V_per_m2": -2.59, "asymmetry": 0.07, "Vzz_axis": "along c (towards a neighbouring Ge)", "isotope": "63Cu", "quadrupole_coupling_size_MHz": 13.8, "highest_NQR_line_MHz": 6.89}, "Al": {"Vzz_1e21_V_per_m2": -1.1, "asymmetry": 0.0, "isotope": "27Al", "quadrupole_coupling_size_MHz": 3.89, "highest_NQR_line_MHz": 1.17}, "Ge1": {"Vzz_1e21_V_per_m2": -13.2, "asymmetry": 0.0, "isotope": "73Ge", "quadrupole_coupling_size_MHz": 62.7, "highest_NQR_line_MHz": 10.4}, "Ge2": {"Vzz_1e21_V_per_m2": -13.4, "asymmetry": 0.0, "isotope": "73Ge", "quadrupole_coupling_size_MHz": 63.6, "highest_NQR_line_MHz": 10.6}, "Ge3": {"Vzz_1e21_V_per_m2": -2.3, "asymmetry": 0.0, "isotope": "73Ge", "quadrupole_coupling_size_MHz": 10.9, "highest_NQR_line_MHz": 1.82}}}, "ground_state": {"method": "r²SCAN", "program": "dft", "energy_above_hull_meV_per_atom": 29, "magnetic_order": "none"}, "notes_on_the_results": {"notes": ["By Löwdin's projections, Cu1's d orbitals hold 9.72 electrons, and dxy + dx²−y² − (dxz + dyz)/2 − dz² is +0.02, with z along the axis of Vzz; Cu2's d orbitals hold 9.69 electrons, and dxy + dx²−y² − (dxz + dyz)/2 − dz² is −0.02, with z along the axis of Vzz. These counts move charge from anions to cations, so they compare only between sites with like neighbours, and to about 0.03 electron. A positive imbalance makes Vzz more positive, but uneven p orbitals, which aren't counted, often outweigh it.", "At Sr, Al, Ge1, Ge2 and Ge3, a coarser mesh of k-points may change the gradient by up to a quarter, or by 0.04 × 10²¹ V/m² where it is small."]}, "run_times": {"this_property": ["r²SCAN single point with electric field gradients (10 atoms, 2,250 k-points): 32 s on 16 vCPUs (AMD EPYC).", "r²SCAN single point with electric field gradients (10 atoms, 968 k-points): 53 s on 4 vCPUs (AMD EPYC).", "r²SCAN single point (10 atoms, 486 k-points): 48 s on 4 vCPUs (AMD EPYC).", "Together these used 15 vCPU-minutes."]}}